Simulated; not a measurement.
{"formula": "SrLa2Te4", "space_group": "Imma", "property": "band gap", "method": {"name": "HSE06, without phonons or spin–orbit coupling, but for the values that name the coupling", "program": "dft", "known_error": "In our tests on 150 semiconductors to which it gave 1 to 4 eV, HSE06 missed the measured gap by 0.3 eV on average, and was up to about 1 eV too narrow in ionic ones."}, "notes": ["The change that spin–orbit coupling makes to the gap is from HSE06 made self-consistent with it.", "In our tests on 16 gaps under 4 eV, HSE06 with the coupling was 0.2 eV narrower than measured on average, and it can be 1 eV narrower in an ionic crystal."], "values": {"band_gap_eV": 1.49, "gap_type": "direct", "valence_top_at": "Γ", "conduction_bottom_at": "Γ", "least_direct_gap_eV": 1.49, "band_gap_with_spin_orbit_eV": 1.22, "least_direct_gap_with_spin_orbit_eV": 1.22}, "structure": {"cell": {"a": 9.306, "b": 9.302, "c": 12.926}, "sites": [["Sr", "4a", 0, 0, 0], ["La", "4b", 0, 0, 0.5], ["La", "4c", 0.25, 0.25, 0.25], ["Te", "8h", 0, 0.0096, 0.2541], ["Te", "8i", 0.2434, 0.25, 0.5022]], "relaxed_in": "r²SCAN+rVV10", "starting_structure": "a calculated one from the Alexandria database"}, "ground_state": {"method": "r²SCAN+rVV10", "program": "dft", "energy_above_hull_meV_per_atom": 87, "band_gap_eV": 1.24, "band_gap_with_spin_orbit_eV": 1.01, "magnetic_order": "none"}, "notes_on_the_results": {"notes": ["The remaining notes are on the crystal's structure and ground state.", "The crystal lies 87 meV per atom above another structure of this formula, one built by analogy in space group I-42d."]}, "run_times": {"this_property": ["HSE06 single point with band energies (14 atoms, 3×3×3 k-mesh, bands at 5 k-points): 18 s on 32 vCPUs (AMD EPYC).", "HSE06 single point (14 atoms, 2×2×2 k-mesh): 12 s on 16 vCPUs (AMD EPYC).", "HSE06+SOC single point (14 atoms, 2×2×2 k-mesh): 44 s on 16 vCPUs (AMD EPYC).", "Together these used 25 vCPU-minutes."]}}